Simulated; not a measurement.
{"formula": "Ag4Au5", "space_group": "I4/mmm", "property": "orbital make-up of the electronic states", "method": {"name": "r²SCAN, with Löwdin's projections of the states", "program": "our DFT code", "known_error": "In our tests on 61 crystals, our DFT code and VASP agreed within 0.05 eV on a centre and 1 point on a share nine times in ten, but another choice of orbitals often changes a share by 10 to 60% of itself, and typically moves a centre by 0.1 eV, or by 0.3 for an early metal's d and 0.7 for a metal's p."}, "notes": ["Our DFT code projects the states on free atoms' orbitals, made orthogonal by Löwdin's method, and our own script averages over energy, so counts and shares are approximate.", "A shell's centre is the mean energy of the middle 80% of its filled states, over all its element's atoms, and its marks are the means around their 10% and 90% points. Its count includes its share of the bonds, so a formally empty shell has one too.", "Energies are from the Fermi level, and states are counted down to −12 eV. A shell may have gaps between its marks, so its centre is a mean and needn't be a level. Weight in a distant band can pull a mark far out, and the centre too.", "Densities of states are of both spins, and are converged to about 5%, except beside narrow peaks and in dips. Those at the Fermi level are averaged over about 0.1 eV, so beside a steep edge they take in its tail.", "These states are calculated without spin–orbit coupling, which would split Au 5d."], "caution": "Some of these results are doubtful; see the notes after them.", "structure": {"cell": {"a": 8.682, "c": 4.154}, "sites": [["Ag", "8h", 0.3335, 0.3335, 0], ["Au", "2a", 0, 0, 0], ["Au", "8i", 0.3322, 0, 0]], "relaxed_in": "r²SCAN", "starting_structure": "a calculated one from the Alexandria database"}, "values": {"filled_shells": {"Ag 4d": {"electrons_per_atom": 9.9, "centre_eV": -4.63, "lower_mark_eV": -6.2, "upper_mark_eV": -2.9}, "Au 5d": {"electrons_per_atom": 9.8, "centre_eV": -4.3, "lower_mark_eV": -6.2, "upper_mark_eV": -2.6}}, "states_at_the_fermi_level_per_eV_per_atom": 0.24, "mean_states_per_eV_per_atom_in_ranges_from_the_fermi_level": {"−1.5 to 0 eV": 0.24, "−0.3 to 0 eV": 0.26, "0 to 0.3 eV": 0.24, "0 to 1.5 eV": 0.25}, "shares_at_the_fermi_level_percent": {"Au 5d": 16, "Ag 4d": 8, "the rest": 77}, "states_at_the_fermi_level_per_eV_per_atom_of_its_element": {"Ag 4d": 0.041, "Au 5d": 0.067}}, "ground_state": {"method": "r²SCAN", "program": "our DFT code", "energy_above_hull_meV_per_atom": 2, "magnetic_order": "none"}, "notes_on_the_results": {"notes": ["Within 1.5 eV of the Fermi level the density of states, per eV and atom and averaged over about 0.1 eV, is highest (0.27) at +0.45 eV. Within 1.5 eV of the Fermi level it is lowest (0.23) at −0.95 eV.", "The rest of the states lies in shells that aren't named, such as most elements' outer s, or in no orbital, as between the atoms. At the Fermi level it is so large that the named shells are a poor description. Most metals' empty p shells aren't projected on, so their neighbours' counts and shares take in part of that weight."]}, "run_times": {"this_property": ["Our DFT code, r²SCAN single point with density of states (9 atoms, 10×10×10 k-mesh, 18×18×18 k-mesh for the density of states): 39 s on 16 vCPUs (AMD EPYC)."]}}